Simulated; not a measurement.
{"formula": "RuSe2", "space_group": "P2_1/m", "property": "refractive index and optical absorption", "method": {"name": "r²SCAN+rVV10 by independent particles, moved to HSE06's gap, without excitons, local fields, phonons or spin–orbit coupling", "program": "dft", "known_error": "In our tests on 54 crystals with direct gaps over 1.2 eV, it missed the refractive index measured below the gap by 3% on average, while Abbe numbers were about a quarter too high, and absorption near the edge was often only half the measured."}, "notes": ["Local fields would lower the index and the absorption most for light polarised perpendicular to its layers. In our tests on four layered semiconductors, that index less the one within the layers was 0.2 to 0.6 too high, so a large birefringence may be half the real one, and a small one many times too small or of the wrong sign.", "The onsets share the error of HSE06's gap. In our tests on 13 compounds of Ru, Rh or Os without moments, to which it gave under 2.3 eV, HSE06's gap was always wider than the measured one, by 0.35 eV on average.", "Coordinates of k are in the reciprocal axes of the conventional cell."], "caution": "The crystal's structure or ground state is in some doubt; see the notes after the results.", "values": {"refractive_index_at_long_wavelengths": 4.46, "electronic_permittivity": 19.9, "refractive_index_at_589_nm": 3.95, "refractive_index_at_589_nm_by_polarisation": {"at 7° from c": 3.2, "along b": 4.26, "nearly perpendicular to the bc plane": 4.3}, "birefringence_at_long_wavelengths": 0.699, "birefringence_at_589_nm": 1.097, "abbe_number": null, "onset_of_direct_absorption_at_1_per_μm_eV": 0.7, "onset_above_band_gap_eV": 0.27, "onset_of_direct_absorption_at_10_per_μm_eV": 1.33, "direct_absorption_at_589_nm_per_μm": 45, "efficiency_of_an_ideal_solar_cell_0.5_μm_thick_by_direct_absorption_percent": 9.8}, "structure": {"cell": {"a": 5.781, "b": 3.577, "c": 5.849, "beta": 89.44}, "sites": [["Ru", "2e", 0.1992, 0.25, 0], ["Se", "2e", 0.5858, 0.25, 0.2133], ["Se", "2e", 0.9027, 0.25, 0.7228]], "relaxed_in": "r²SCAN+rVV10", "starting_structure": "a calculated one from the Alexandria database"}, "ground_state": {"method": "r²SCAN+rVV10", "program": "dft", "energy_above_hull_meV_per_atom": 139, "magnetic_order": "none"}, "notes_on_the_results": {"notes": ["Every transition is moved up by 0.28 eV, which makes the least direct gap 0.68 eV, as in HSE06. The band gap in HSE06 is 0.43 eV, and without phonons nothing is absorbed between the two.", "The transition across r²SCAN+rVV10's least direct gap, at a point near k = (0, 0.13, 0), is weak: its Kane energy 2|p|²/m is 0.35 eV, as a mean over polarisations. The first transition at that point whose mean Kane energy is 1 eV or more lies 2.35 eV higher.", "Some polarisation reaches 1 per μm at 0.68 eV, and at 1.02 eV all of them do, a spread of 0.33 eV. The first polarisation lies along c and the last at 16° from a, 74° apart.", "Up to 8 eV, the mean ε₂, smoothed by 0.1 eV, has peaks of 22 at 1.7 eV and 17 at 3.6 eV.", "Light of 589 nm lies above the direct gap, so the index there is the real part of a complex one, which we haven't tested and which can change fast with the wavelength. The mean index doesn't rise from 656 nm to 486, where it is 4.43 and 3.57, so it has no Abbe number.", "Sunlight (AM1.5G) offers 66.8 mA/cm² above the band gap of 0.43 eV, of which a film 500 nm thick on a mirror, with no reflection at its front, absorbs 59.6 by direct transitions. With only the radiative loss of a perfect absorber with that gap, a film's efficiency would be 9.8%.", "Spin–orbit coupling, which is left out, narrows the band gap by 0.06 eV, but hardly changes the least direct one.", "The remaining notes are on the crystal's structure and ground state.", "The crystal lies 139 meV per atom above another structure of this formula, a measured one (COD 9014395) in space group Pa-3.", "In r²SCAN+rVV10, a gap as narrow as this crystal's is often half the real one, or less."]}, "run_times": {"this_property": ["HSE06 single point with band energies, 2 runs (6 atoms, 128 k-points): 21 s (bands at 7 k-points) and 30 s (bands at 4 k-points) on 16 vCPUs (Intel Xeon).", "HSE06 single point (6 atoms, 128 k-points): 23 s on 16 vCPUs (Intel Xeon).", "r²SCAN+rVV10 single point with independent-particle optics (6 atoms, 240 k-points, 60-point k-mesh for the optics, 82 bands, k·p interpolation between the k-points): 16 s on 4 vCPUs (AMD EPYC).", "r²SCAN+rVV10 single point with independent-particle optics (6 atoms, 240 k-points, 1 k-point for the optics, 19 empty bands): 12 s on 4 vCPUs (AMD EPYC).", "Together these used 22 vCPU-minutes."]}}